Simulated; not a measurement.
{"formula": "Y6Mg5Bi", "space_group": "Immm", "property": "optical response and colour of a metal", "method": {"name": "r²SCAN", "program": "dft", "known_error": "In our tests on 21 metals, its reflectance near 633 nm missed the measured one by 4 percentage points in the median, but by 19 to 28 in copper, TiN and AuAl₂, and in an earlier test by 38 in VN."}, "notes": ["The spectrum is that of independent particles, without local fields or spin–orbit coupling. The free electrons' damping isn't calculated, but taken as 0.1 eV. The transitions between bands are smeared by 0.1 eV, and their lifetimes, which would smooth peaks and dips, are left out.", "A reflectance is a flat surface's at normal incidence, and the colour is that of its mirror reflection in daylight. They and ε are means over polarisations. The film is free-standing and has that mean ε, and the sunlight is AM1.5G. The sphere is far smaller than the wavelength, and a value for a range is a mean over photon energy.", "The lowest plasmon is taken as the first energy at which ε₁ rises through zero with an ε₂ under 2, or under 5 if that zero is sharp. The strongest peak of energy loss can lie far higher. Over 8 eV ε₁ often grazes zero, so the plasmon can be many eV wide, and another zero could have counted. Its energy hasn't been tested against measurement."], "structure": {"cell": {"a": 5.404, "b": 7.518, "c": 16.225}, "sites": [["Y", "4g", 0, 0.2474, 0], ["Y", "8l", 0, 0.2513, 0.3323], ["Mg", "2b", 0, 0.5, 0.5], ["Mg", "4i", 0, 0, 0.1662], ["Mg", "4j", 0.5, 0, 0.3267], ["Bi", "2c", 0.5, 0.5, 0]], "relaxed_in": "r²SCAN", "starting_structure": "a calculated one from the Alexandria database"}, "values": {"unscreened_plasma_energy_of_free_electrons_eV": 2.6, "least_unscreened_plasma_energy_over_polarisations_eV": 2.13, "polarisation_of_plasmon_and_onset": "along a", "lowest_plasmon_eV": 11.83, "interband_onset_eV": null, "reflectance_percent": {"450 nm": 54, "550 nm": 54, "633 nm": 57, "650 nm": 58}, "permittivity_at_633_nm": {"ε1": -3.6, "ε2": 20}, "interband_ε2": {"0.5 eV": 26, "0.75 eV": 26, "1 eV": 27, "1.25 eV": 30, "1.5 eV": 29, "2 eV": 19, "3 eV": 11, "5 eV": 5.1}, "plasmonic_quality_−ε1/ε2_at_633_nm": 0.18, "colour_CIELAB": {"L*": 79, "a*": 2, "b*": 1, "C*": 2}, "sunlight_absorbed_by_an_opaque_piece_percent": 44, "daylight_through_a_10_nm_film_percent": 26, "width_of_hyperbolic_range_eV": 0.0, "absorption_of_a_small_sphere_in_water_um2_per_um3": {"400 to 700 nm": 18, "700 to 1350 nm": 4.7}, "mean_interband_ε2_from_800_to_2500_nm": 27}, "ground_state": {"method": "r²SCAN", "program": "dft", "energy_above_hull_meV_per_atom": 36, "magnetic_order": "none"}, "notes_on_the_results": {"notes": ["The free electrons' plasma energy is 2.60 eV (3.0 along a, 2.6 along b and 2.1 along c). The plasmon is given for light polarised along a, where the crystal conducts best. That polarisation's ε₁ first rises through zero at 0.64 eV, but with an ε₂ of 31 that is too damped to count as a plasmon. The lowest zero that is sharp, or has little loss, is the plasmon at 11.83 eV.", "For light polarised along a, the ε₂ of the transitions between bands is already over 1 at 0.3 eV, the lowest energy that is looked at, so no onset is given. A clear window, in which it stays under 1 just above the plasmon, is looked for only where the plasmon lies under 5 eV.", "At 633 nm, depending on the polarisation, it reflects 56% along a, 57% along b and 59% along c, a contrast of 2 points by the unrounded values.", "The absorption of a small sphere of it in water has no strong, clear peak between 0.5 and 5 eV, but rises to 83 μm² per μm³ by 5 eV. The sphere's plasmon needs ε₁ near −3.5 and a small ε₂.", "From 1.52 eV to 1.62 eV, ε₁ is negative for one polarisation and positive for another, and that is the widest of several such stretches. But to count as hyperbolic it has to be larger in size than ε₂ in both, and no such range is 0.05 eV wide. Within that stretch it comes nearest at 1.57 eV, where ε is −1.3 + 25i along a, 2.0 + 31i along b and 1.0 + 29i along c."]}, "run_times": {"this_property": ["r²SCAN single point with independent-particle optics (12 atoms, 200 k-points, 100-point k-mesh for the optics, 187 bands, k·p interpolation between the k-points): 82 s on 4 vCPUs (AMD EPYC)."]}}